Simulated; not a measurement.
{"formula": "Zn2Sn3O8", "space_group": "P6_3mc", "property": "lattice thermal conductivity", "of": {"temperature_K": 300}, "method": {"name": "the phonons' Boltzmann equation with three-phonon, four-phonon and isotope scattering, and wave-like tunnelling between branches, on forces from r²SCAN", "program": "The DFT code, phono3py 4.13 and FourPhonon 1.3, with our own scripts for the force constants", "known_error": "In our test of r²SCAN near 300 K on 44 crystals that are bonded in three dimensions, it lay typically 13% above single crystals' measured values and 50% above polycrystals', and one in ten was off by a factor of 2."}, "notes": ["The crystal is taken as perfectly ordered, and any mixing of its elements on one kind of site, as in a solid solution, would usually lower the conductivity, and greatly if their masses differ widely.", "The conductivity is a mean over directions, for the perfect lattice as it is at 0 K, whether or not that survives to this temperature.", "The force constants were fitted to the forces in 54 randomly displaced supercells, with Born charges found by perturbation theory with r²SCAN.", "The strongest bonds set the cubic forces' share, which says little of a loosely held atom.", "The carriers' medians are weighted by the heat that each mode carries, and that of the free path needn't be the product of the other two. These medians follow whichever modes still carry the heat, so more scattering can raise them.", "Branches are counted from the lowest at each wavevector.", "The phonons' mesh has 245 wavevectors, and a listed mode's share of the heat is that of all its equivalent wavevectors together. The modes nearest Γ also stand for the longer waves that the mesh misses, so their shares, and those of the lowest frequencies, depend on the mesh.", "Tunnelling between branches is in the conductivity, and is left out of the shares of the heat and of the medians.", "An element's sites are numbered in the order in which the structure lists them.", "Wavevectors q are in the reciprocal axes of the conventional cell.", "The values leave out spin–orbit coupling.", "The remaining notes are on the crystal's structure and ground state.", "The gap of an oxide of Zn, Cd, In or tetravalent Sn in r²SCAN is often half the real one."], "caution": "The crystal's structure or ground state is in some doubt; see the notes after the results.", "structure": {"cell": {"a": 6.249, "c": 9.31}, "sites": [["Zn", "2b", "1/3", "2/3", 0], ["Zn", "2b", "1/3", "2/3", 0.3648], ["Sn", "6c", 0.1641, 0.8359, 0.6609], ["O", "2a", 0, 0, 0.0473], ["O", "2b", "1/3", "2/3", 0.7789], ["O", "6c", 0.1661, 0.8339, 0.267], ["O", "6c", 0.484, 0.516, 0.5357]], "relaxed_in": "r²SCAN", "starting_structure": "a calculated one from the Materials Project"}, "values": {"conductivity_W_per_m_K": 7.9, "conductivity_by_axis_W_per_m_K": {"a": 9.2, "b": 9.2, "c": 5.2}, "isotopically_pure_conductivity_W_per_m_K": 8.0, "conductivity_in_100_nm_grains_W_per_m_K": 4.7, "conductivity_by_axis_within_one_100_nm_grain_W_per_m_K": {"a": 5.6, "b": 5.6, "c": 2.8}, "frequency_below_which_heat_is_carried_in_100_nm_grains_cm-1": {"50%": 66, "90%": 201}, "percent_of_heat_by_the_lowest_three_branches_in_100_nm_grains": 50, "lattice_thermal_diffusivity_mm2_per_s": 3.0, "isochoric_heat_capacity_MJ_per_m3_K": 2.63, "heat_carriers": {"median_free_path_nm": 80, "median_speed_km_per_s": 3.0, "median_lifetime_ps": 18, "percent_of_heat_capacity_that_carries_half_the_heat": 0.62}, "frequency_below_which_heat_is_carried_cm-1": {"50%": 60, "90%": 160}, "percent_of_heat_by_frequency_cm-1": {"0 to 50": 30, "50 to 75": 42, "75 to 100": 9, "100 to 125": 7, "125 to 150": 1, "150 to 175": 2, "175 to 200": 2, "200 to 225": 1, "225 to 250": 2, "over 250": 3}, "percent_of_heat_by_branch": {"1": 20, "2": 24, "3": 18, "4": 12, "5": 4, "6": 3, "7 to 78": 18}, "modes_that_carry_the_most_heat": [{"branch": 3, "at": "q = (1/7, 0, 0)", "equivalent_wavevectors": 6, "frequency_cm-1": 60, "speed_km_per_s": 6.6, "lifetime_ps": 30, "percent_of_heat": 10.6}, {"branch": 4, "at": "q = (1/7, 0, 1/5)", "equivalent_wavevectors": 12, "frequency_cm-1": 65, "speed_km_per_s": 6.0, "lifetime_ps": 18, "percent_of_heat": 8.6}, {"branch": 1, "at": "q = (1/7, 0, 1/5)", "equivalent_wavevectors": 12, "frequency_cm-1": 33, "speed_km_per_s": 3.0, "lifetime_ps": 52, "percent_of_heat": 6.4}, {"branch": 2, "at": "q = (1/7, 0, 0)", "equivalent_wavevectors": 6, "frequency_cm-1": 32, "speed_km_per_s": 3.5, "lifetime_ps": 57, "percent_of_heat": 5.8}, {"branch": 2, "at": "q = (1/7, 0, 1/5)", "equivalent_wavevectors": 12, "frequency_cm-1": 35, "speed_km_per_s": 3.3, "lifetime_ps": 34, "percent_of_heat": 4.9}, {"branch": 3, "at": "q = (0, 0, 1/5)", "equivalent_wavevectors": 2, "frequency_cm-1": 35, "speed_km_per_s": 4.8, "lifetime_ps": 69, "percent_of_heat": 3.7}, {"branch": 2, "at": "q = (1/7, 1/7, 1/5)", "equivalent_wavevectors": 12, "frequency_cm-1": 59, "speed_km_per_s": 3.5, "lifetime_ps": 23, "percent_of_heat": 3.1}, {"branch": 2, "at": "q = (1/7, 0, 2/5)", "equivalent_wavevectors": 12, "frequency_cm-1": 51, "speed_km_per_s": 2.9, "lifetime_ps": 33, "percent_of_heat": 2.9}], "heat_capacity_weighted_anharmonic_linewidth_percent_of_frequency": 1.6, "cubic_forces_at_classical_thermal_displacements_percent_of_harmonic": 15, "four_phonon_percent_of_heat_carrying_phonons_scattering": 6, "tunnelling_percent_of_conductivity": 5}, "ground_state": {"method": "r²SCAN", "program": "dft", "energy_above_hull_meV_per_atom": 84, "magnetic_order": "none"}, "notes_on_the_results": {"notes": ["The conductivity would be 7% higher without four-phonon scattering, and unchanged in the relaxation-time approximation.", "Our own correction for the longest sound waves, which phono3py's mesh samples poorly, gives 17% of the conductivity.", "The grains' walls are taken to scatter every phonon. The conductivity in grains includes 0.43 W/(m K) of tunnelling, which was calculated again with the walls' scattering added to the modes' widths. The values by axis within one grain include tunnelling.", "Tunnelling isn't calculated again for the mean values without four-phonon scattering and with one isotope of each element, but is held at 0.43 W/(m K).", "By the fitted force constants, the lowest optical mode at Γ is 56 cm⁻¹, moving the atoms mostly perpendicular to c, with 64% of its kinetic energy on Sn, 18% on O and 17% on Zn; and the lowest mode of the waves that double the cell, at A, is 37 cm⁻¹, moving the atoms mostly perpendicular to c, with 60% of its kinetic energy on Sn, 21% on Zn (11% on Zn1 and 10% on Zn2) and 19% on O. Under 40 cm⁻¹ the fit can be off by tens of cm⁻¹, and can hide a weak instability. A mode can be low because its atoms are heavy, so these shares needn't show which atom is held most loosely.", "A separate calculation of its harmonic spectrum, by frozen waves, found no imaginary mode at its own wavevectors.", "The remaining notes are on the crystal's structure and ground state.", "Learned potentials relaxed some other structures of this formula and put them higher, and DFT didn't calculate them, so one may still be lower."]}, "run_times": {"this_property": ["Drawing of randomly displaced supercells: 2 s on 4 vCPUs (AMD EPYC).", "r²SCAN single point, 58 runs: from 8 s (78 atoms, 4 k-points) to 34 s (130 atoms, 6 k-points) on 16 vCPUs (AMD EPYC), summing to 16 min.", "r²SCAN DFPT permittivity and Born charges with their ground state (26 atoms, 75 k-points, further k-points of its own for the field's response): 32 s on 16 vCPUs (AMD EPYC).", "phono3py and FourPhonon, phonon Boltzmann transport with three-phonon scattering and randomly sampled four-phonon processes, after a fit of force constants to given forces (26 atoms, 245 three-phonon q-points): 4.7 min on 16 vCPUs (AMD EPYC).", "Together these used 5.8 vCPU-hours."]}}